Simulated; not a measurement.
{"formula": "Sr2Mg3Pd2", "space_group": "C2/m", "property": "optical response and colour of a metal", "method": {"name": "r²SCAN", "program": "dft", "known_error": "In our tests on 21 metals, its reflectance near 633 nm missed the measured one by 4 percentage points in the median, but by 19 to 28 in copper, TiN and AuAl₂, and in an earlier test by 38 in VN."}, "notes": ["The spectrum is that of independent particles, without local fields or spin–orbit coupling. The free electrons' damping isn't calculated, but taken as 0.1 eV. The transitions between bands are smeared by 0.1 eV, and their lifetimes, which would smooth peaks and dips, are left out.", "A reflectance is a flat surface's at normal incidence, and the colour is that of its mirror reflection in daylight. They and ε are means over polarisations. The film is free-standing and has that mean ε, and the sunlight is AM1.5G. The sphere is far smaller than the wavelength, and a value for a range is a mean over photon energy.", "The lowest plasmon is taken as the first energy at which ε₁ rises through zero with an ε₂ under 2, or under 5 if that zero is sharp. The strongest peak of energy loss can lie far higher."], "structure": {"cell": {"a": 11.308, "b": 4.36, "c": 7.951, "beta": 115.82}, "sites": [["Sr", "4i", 0.3598, 0, 0.2211], ["Mg", "2a", 0, 0, 0], ["Mg", "4i", 0.1475, 0, 0.4323], ["Pd", "4i", 0.3642, 0, 0.7912]], "relaxed_in": "r²SCAN", "starting_structure": "a calculated one from the Alexandria database"}, "values": {"unscreened_plasma_energy_of_free_electrons_eV": 4.24, "least_unscreened_plasma_energy_over_polarisations_eV": 3.87, "polarisation_of_plasmon_and_onset": "in the direction in which the crystal conducts best", "lowest_plasmon_eV": 7.22, "interband_onset_eV": null, "reflectance_percent": {"450 nm": 50, "550 nm": 64, "633 nm": 72, "650 nm": 73}, "permittivity_at_633_nm": {"ε1": -10, "ε2": 7.4}, "interband_ε2": {"0.5 eV": 68, "0.75 eV": 55, "1 eV": 35, "1.25 eV": 23, "1.5 eV": 15, "2 eV": 6.8, "3 eV": 5.6, "5 eV": 3.1}, "plasmonic_quality_−ε1/ε2_at_633_nm": 1.4, "colour_CIELAB": {"L*": 84, "a*": 1, "b*": 12, "C*": 12}, "sunlight_absorbed_by_an_opaque_piece_percent": 30, "daylight_through_a_10_nm_film_percent": 48, "width_of_hyperbolic_range_eV": 0.0, "absorption_of_a_small_sphere_in_water_um2_per_um3": {"400 to 700 nm": 36, "700 to 1350 nm": 4.7}, "mean_interband_ε2_from_800_to_2500_nm": 37}, "ground_state": {"method": "r²SCAN", "program": "dft", "energy_above_hull_meV_per_atom": 11, "magnetic_order": "none"}, "notes_on_the_results": {"notes": ["The free electrons' plasma energy is 4.24 eV (4.4 along b, 4.4 at 58° from c and 3.9 at 32° from a). The plasmon is given for light polarised in the direction in which the crystal conducts best. With the transitions between bands, the lowest plasmon lies at 7.22 eV, where that polarisation's ε₁ rises through zero and ε₂, with the free electrons' part, is 1.2.", "For light polarised in the direction in which the crystal conducts best, the ε₂ of the transitions between bands is already over 1 at 0.3 eV, the lowest energy that is looked at, so no onset is given. A clear window, in which it stays under 1 just above the plasmon, is looked for only where the plasmon lies under 5 eV.", "At 633 nm, by axis, ε is −14 + 6.5i along b, −11 + 6.7i at 37° from c and −6.0 + 8.8i at 11° from a. Depending on the polarisation, the reflectance runs from 59 to 81%, a contrast of 22 points.", "Between 0.5 and 5 eV, a small sphere of it in water absorbs with its most prominent peak at 4.30 eV, where its cross-section for each volume is 133 μm² per μm³ and ε is −2.5 + 2.5i for the polarisation that absorbs most. The sphere's plasmon needs ε₁ near −3.5 and a small ε₂.", "From 7.10 eV to 8 eV, the highest that is looked at, ε₁ is negative for one polarisation and positive for another, and that is the widest of several such stretches. But to count as hyperbolic it has to be larger in size than ε₂ in both, and no such range is 0.05 eV wide. Within that stretch it comes nearest at 7.58 eV, where ε is −0.19 + 1.4i at 27° from a and 0.18 + 1.3i along b."]}, "run_times": {"this_property": ["r²SCAN single point with independent-particle optics (7 atoms, 400 k-points, 200-point k-mesh for the optics, 114 bands, k·p interpolation between the k-points): 2.1 min on 4 vCPUs (AMD EPYC)."]}}